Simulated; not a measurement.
{"series": "Wet etching of SiH₂(OH)–Si(SiH₃)(GeH₃)₂, with 3 further water molecules", "what_changes": "the etchant", "about": "These values are gathered from the members' own records, and the series may have further members that aren't given here. A pair of members is compared in the methods that have both. The methods disagree on it if two put it in opposite orders, each by more than any stated margin, and it's otherwise too close to tell if one is within that margin. Signs are counted likewise. A percentage is null where the mean size is within the margin. Agreement between methods doesn't show that they're right.", "quantities": [{"quantity": "the free-energy barrier at 25 °C, in kJ/mol, as the largest rise from the separate reactants, their complex or an intermediate", "methods_and_checks": ["Each cluster is a free molecule, whose name gives the bond that breaks after a dash, or as atoms 1 and 2 of its SMILES, and one step's rate isn't a film's etch rate. The functionals' values are def2-TZVPD single points by PySCF 2.15.1, in SMD water unless another continuum is named, on B3LYP-D4's structures, which a learned potential proposed, and with B3LYP-D4's vibrations. Any CCSD(T) is Psi4 1.11's DLPNO, with MP2's correction to the basis limit and ωB97M-V's solvation. The separate reactants are the cluster alone, and the etchant with its waters, each at 1 mol/L but for water, which is pure. Every method's barrier is along the path whose top is the lowest found by ωB97M-V, though it may start from a minimum beside that path, and every method's highest free energy is on that same path, which needn't be the lowest by the other methods. These calculations missed their check against measurements. ωB97M-V's barriers are 13 kJ/mol (17%) off on average for molecules in water, and order 49 of 53 clearly different pairs rightly, but its differences are about as far off as the measured ones are large. Against films' etch rates it's 27 kJ/mol (30%) off for Si, Ge and their compounds, and 44 (54%) too low for metals' oxides. It orders only 24 of 35 clear pairs of films rightly, and wrongly makes nitride faster than silica in dilute HF, and Ge slower than Si in H₂O₂.", {"for": ["OH⁻"], "about": "Water's own path also runs in such a bath, so a barrier above water's doesn't mean that this etchant slows the step."}, {"for": ["H₂O₂, as an oxidant", "HO₂⁻, as an oxidant", "peracetic acid, as an oxidant"], "about": "In our oxidations by peroxides, ωB97M-V is on average 14 kJ/mol (about 12% of the barrier) above CCSD(T) at 100 highest saddles whose O–O is over 1.7 Å, by up to 49, but on average level with it at 292 shorter ones. So a barrier with a long O–O is probably too high, and its choice between two mechanisms with unlike O–O lengths is unreliable."}, {"for": ["H₂O₂, as an oxidant", "HO₂⁻, as an oxidant", "peracetic acid, as an oxidant"], "about": "The products' complex is the lowest oxidised form that was found, which may lie further steps beyond the last saddle."}], "members": [{"member": "water", "note": "Direct. Its record lists a doubt.", "ωB97M-V": 83.2, "PBE0-D3(BJ)": 76.6, "r²SCAN-D4": 72.3, "LC-ωPBE-D3(BJ)": 94.4, "ωB97M-V in C-PCM": 89.1}, {"member": "OH⁻", "note": "Direct.", "ωB97M-V": 71.0, "PBE0-D3(BJ)": 73.0, "r²SCAN-D4": 67.6, "LC-ωPBE-D3(BJ)": 75.4, "ωB97M-V in C-PCM": 63.5}, {"member": "HF", "note": "Associative.", "ωB97M-V": 59.5, "PBE0-D3(BJ)": 66.6, "r²SCAN-D4": 63.0, "LC-ωPBE-D3(BJ)": 85.8, "ωB97M-V in C-PCM": 67.9}, {"member": "F⁻", "note": "Associative.", "ωB97M-V": 48.8, "PBE0-D3(BJ)": 54.8, "r²SCAN-D4": 48.5, "LC-ωPBE-D3(BJ)": 72.8, "ωB97M-V in C-PCM": 38.7}, {"member": "HF₂⁻", "note": "Associative.", "ωB97M-V": 57.9, "PBE0-D3(BJ)": 59.0, "r²SCAN-D4": 51.3, "LC-ωPBE-D3(BJ)": 67.5, "ωB97M-V in C-PCM": 60.1}, {"member": "H₂O₂, as an oxidant", "note": "Oxidation in several steps.", "ωB97M-V": 89.5, "PBE0-D3(BJ)": 75.9, "r²SCAN-D4": 62.1, "LC-ωPBE-D3(BJ)": 109.8, "ωB97M-V in C-PCM": 90.5}, {"member": "HO₂⁻, as an oxidant", "note": "Oxidation in several steps. Its record lists a doubt.", "ωB97M-V": 35.5, "PBE0-D3(BJ)": 38.3, "r²SCAN-D4": 32.9, "LC-ωPBE-D3(BJ)": 66.7, "ωB97M-V in C-PCM": 29.2}, {"member": "peracetic acid, as an oxidant", "note": "Oxidation in several steps.", "ωB97M-V": 79.4, "PBE0-D3(BJ)": 79.7, "LC-ωPBE-D3(BJ)": 96.8, "ωB97M-V in C-PCM": 101.9}]}, {"quantity": "the path's highest free energy above the separate reactants at 25 °C, in kJ/mol", "methods_and_checks": ["Each cluster is a free molecule, whose name gives the bond that breaks after a dash, or as atoms 1 and 2 of its SMILES, and one step's rate isn't a film's etch rate. The functionals' values are def2-TZVPD single points by PySCF 2.15.1, in SMD water unless another continuum is named, on B3LYP-D4's structures, which a learned potential proposed, and with B3LYP-D4's vibrations. Any CCSD(T) is Psi4 1.11's DLPNO, with MP2's correction to the basis limit and ωB97M-V's solvation. The separate reactants are the cluster alone, and the etchant with its waters, each at 1 mol/L but for water, which is pure. Every method's barrier is along the path whose top is the lowest found by ωB97M-V, though it may start from a minimum beside that path, and every method's highest free energy is on that same path, which needn't be the lowest by the other methods. These calculations missed their check against measurements. ωB97M-V's barriers are 13 kJ/mol (17%) off on average for molecules in water, and order 49 of 53 clearly different pairs rightly, but its differences are about as far off as the measured ones are large. Against films' etch rates it's 27 kJ/mol (30%) off for Si, Ge and their compounds, and 44 (54%) too low for metals' oxides. It orders only 24 of 35 clear pairs of films rightly, and wrongly makes nitride faster than silica in dilute HF, and Ge slower than Si in H₂O₂.", {"for": ["OH⁻"], "about": "Water's own path also runs in such a bath, so a barrier above water's doesn't mean that this etchant slows the step."}, {"for": ["H₂O₂, as an oxidant", "HO₂⁻, as an oxidant", "peracetic acid, as an oxidant"], "about": "In our oxidations by peroxides, ωB97M-V is on average 14 kJ/mol (about 12% of the barrier) above CCSD(T) at 100 highest saddles whose O–O is over 1.7 Å, by up to 49, but on average level with it at 292 shorter ones. So a barrier with a long O–O is probably too high, and its choice between two mechanisms with unlike O–O lengths is unreliable."}, {"for": ["H₂O₂, as an oxidant", "HO₂⁻, as an oxidant", "peracetic acid, as an oxidant"], "about": "The products' complex is the lowest oxidised form that was found, which may lie further steps beyond the last saddle."}], "members": [{"member": "water", "ωB97M-V": 83.2, "PBE0-D3(BJ)": 76.6, "r²SCAN-D4": 72.3, "LC-ωPBE-D3(BJ)": 94.4, "ωB97M-V in C-PCM": 89.1}, {"member": "OH⁻", "ωB97M-V": 58.8, "PBE0-D3(BJ)": 58.8, "r²SCAN-D4": 51.7, "LC-ωPBE-D3(BJ)": 67.3, "ωB97M-V in C-PCM": 52.0}, {"member": "HF", "ωB97M-V": 59.5, "PBE0-D3(BJ)": 66.6, "r²SCAN-D4": 63.0, "LC-ωPBE-D3(BJ)": 85.8, "ωB97M-V in C-PCM": 67.9}, {"member": "F⁻", "ωB97M-V": 48.8, "PBE0-D3(BJ)": 54.8, "r²SCAN-D4": 48.5, "LC-ωPBE-D3(BJ)": 72.8, "ωB97M-V in C-PCM": 38.7}, {"member": "HF₂⁻", "ωB97M-V": 57.9, "PBE0-D3(BJ)": 59.0, "r²SCAN-D4": 51.3, "LC-ωPBE-D3(BJ)": 67.5, "ωB97M-V in C-PCM": 60.1}, {"member": "H₂O₂, as an oxidant", "ωB97M-V": 89.5, "PBE0-D3(BJ)": 75.9, "r²SCAN-D4": 62.1, "LC-ωPBE-D3(BJ)": 109.8, "ωB97M-V in C-PCM": 90.5}, {"member": "HO₂⁻, as an oxidant", "ωB97M-V": 35.5, "PBE0-D3(BJ)": 38.3, "r²SCAN-D4": 32.2, "LC-ωPBE-D3(BJ)": 66.7, "ωB97M-V in C-PCM": 29.2}, {"member": "peracetic acid, as an oxidant", "ωB97M-V": 79.4, "PBE0-D3(BJ)": 79.7, "LC-ωPBE-D3(BJ)": 96.8, "ωB97M-V in C-PCM": 101.9}]}, {"quantity": "the free energy of the whole reaction with the neutral reagent, between separate molecules with no explicit water at 25 °C, in kJ/mol", "methods_and_checks": ["Each cluster is a free molecule, whose name gives the bond that breaks after a dash, or as atoms 1 and 2 of its SMILES, and one step's rate isn't a film's etch rate. The functionals' values are def2-TZVPD single points by PySCF 2.15.1, in SMD water unless another continuum is named, on B3LYP-D4's structures, which a learned potential proposed, and with B3LYP-D4's vibrations. Any CCSD(T) is Psi4 1.11's DLPNO, with MP2's correction to the basis limit and ωB97M-V's solvation. The separate reactants are the cluster alone, and the etchant with its waters, each at 1 mol/L but for water, which is pure.", "Against eight measured equilibria, ωB97M-V's net reactions are 28 kJ/mol (109%) too favourable for the four in which HF replaces a borate's OH, and 6 (47%) off on average for the rest.", {"for": ["HF"], "about": "Against the NBS tables (Wagman et al., J. Phys. Chem. Ref. Data 11, Suppl. 2, 1982), ωB97M-V in SMD hydrates a lone HF 14 kJ/mol (43%) too weakly, and a water 4 kJ/mol (16%) too strongly, which by itself makes the side with HF too high."}], "members": [{"member": "water", "ωB97M-V": -103.5, "PBE0-D3(BJ)": -81.3, "r²SCAN-D4": -95.9, "LC-ωPBE-D3(BJ)": -87.3, "CCSD(T)": -98.4, "ωB97M-V in C-PCM": -108.6}, {"member": "HF", "ωB97M-V": -137.3, "PBE0-D3(BJ)": -113.4, "r²SCAN-D4": -131.2, "LC-ωPBE-D3(BJ)": -120.1, "CCSD(T)": -132.5, "ωB97M-V in C-PCM": -139.9}, {"member": "H₂O₂, as an oxidant", "ωB97M-V": -501.8, "PBE0-D3(BJ)": -474.4, "r²SCAN-D4": -488.9, "LC-ωPBE-D3(BJ)": -489.8, "CCSD(T)": -509.9, "ωB97M-V in C-PCM": -502.3}, {"member": "peracetic acid, as an oxidant", "ωB97M-V": -505.2, "PBE0-D3(BJ)": -475.4, "r²SCAN-D4": -482.8, "LC-ωPBE-D3(BJ)": -494.2, "CCSD(T)": -510.6, "ωB97M-V in C-PCM": -503.7}], "agreement": {"margin": 4.0, "all methods": {"on_each_member's_sign": {"agree": 4, "disagree": 0}, "on_each_pair's_order": {"agree": 5, "disagree": 1}}, "PBE0-D3(BJ) against ωB97M-V": {"on_each_member's_sign": {"agree": 4, "disagree": 0}, "on_each_pair's_order": {"agree": 5, "disagree": 0, "too_close_to_tell": 1}, "mean_difference": 25.8, "mean_absolute_difference_as_percent_of_the_mean_size": 8.3, "mean_absolute_difference_in_changes_between_members_as_percent_of_their_mean_size": 1.7}, "r²SCAN-D4 against ωB97M-V": {"on_each_member's_sign": {"agree": 4, "disagree": 0}, "on_each_pair's_order": {"agree": 5, "disagree": 0, "too_close_to_tell": 1}, "mean_difference": 12.3, "mean_absolute_difference_as_percent_of_the_mean_size": 3.9, "mean_absolute_difference_in_changes_between_members_as_percent_of_their_mean_size": 3.5}, "LC-ωPBE-D3(BJ) against ωB97M-V": {"on_each_member's_sign": {"agree": 4, "disagree": 0}, "on_each_pair's_order": {"agree": 5, "disagree": 0, "too_close_to_tell": 1}, "mean_difference": 14.1, "mean_absolute_difference_as_percent_of_the_mean_size": 4.5, "mean_absolute_difference_in_changes_between_members_as_percent_of_their_mean_size": 1.5}, "CCSD(T) against ωB97M-V": {"on_each_member's_sign": {"agree": 4, "disagree": 0}, "on_each_pair's_order": {"agree": 5, "disagree": 0, "too_close_to_tell": 1}, "mean_difference": -0.9, "mean_absolute_difference_as_percent_of_the_mean_size": 1.9, "mean_absolute_difference_in_changes_between_members_as_percent_of_their_mean_size": 3.2}, "ωB97M-V in C-PCM against ωB97M-V": {"on_each_member's_sign": {"agree": 4, "disagree": 0}, "on_each_pair's_order": {"agree": 5, "disagree": 0, "too_close_to_tell": 1}, "mean_difference": -1.67, "mean_absolute_difference_as_percent_of_the_mean_size": 0.8, "mean_absolute_difference_in_changes_between_members_as_percent_of_their_mean_size": 1.4}}}]}